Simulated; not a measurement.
{"formula": "CdZn4Se5", "space_group": "I-4m2", "property": "dielectric response", "method": {"name": "r²SCAN perturbation theory, at 0 K", "program": "dft", "known_error": "In our tests against measurements, in r²SCAN, electronic permittivities of main-group and closed-shell compounds were typically 4% too high (65 crystals), and static ones under 20 were 4% off (85, mostly measured at room temperature)."}, "notes": ["The indices and the reflectance, at normal incidence, hold well below the gap and above the vibrations, and the polarisability is by Clausius and Mossotti's relation. A single permittivity is a mean over directions, and the single index and the reflectance follow from the mean electronic permittivity. The principal indices are listed lowest first, and the birefringence is their spread.", "Tensors have x along a and y in the plane of a and b, and a Born tensor is that of the atom at its site's listed position, with a row for each direction of the field. An element's sites are numbered in the structure's order.", "The listed frequencies are harmonic, at Γ and transverse, with each degenerate set given once. Stability away from Γ wasn't calculated.", "The static permittivity is for a cell that keeps its shape, so it leaves out any part from a piezoelectric strain.", "The remaining notes are on the crystal's structure and ground state.", "The gap in r²SCAN is typically 20 to 30% too narrow, by our tests."], "caution": "Some of these results are doubtful; see the notes after them.", "structure": {"cell": {"a": 4.058, "c": 28.981}, "sites": [["Cd", "2a", 0, 0, 0], ["Zn", "4e", 0, 0, 0.2019], ["Zn", "4e", 0, 0, 0.3944], ["Se", "2c", 0, 0.5, 0.25], ["Se", "4f", 0, 0.5, 0.0578], ["Se", "4f", 0, 0.5, 0.6538]], "relaxed_in": "r²SCAN", "starting_structure": "a calculated one from the Materials Project"}, "values": {"static_permittivity": 9.71, "electronic_permittivity": 6.48, "ionic_permittivity": 3.24, "refractive_index": 2.55, "principal_refractive_indices": [2.541, 2.541, 2.554], "birefringence": 0.013, "reflectance_below_the_gap": 0.19, "electronic_polarisability_Å3_per_formula_unit": 36.8, "static_permittivity_tensor": [[9.76, 0, 0], [0, 9.76, 0], [0, 0, 9.63]], "electronic_permittivity_tensor": [[6.46, 0, 0], [0, 6.46, 0], [0, 0, 6.52]], "born_charges_e": [{"site": "Cd", "mean": 2.19, "tensor": [[2.09, 0, 0], [0, 2.09, 0], [0, 0, 2.41]]}, {"site": "Zn1", "mean": 2.08, "tensor": [[2.1, 0, 0], [0, 2.09, 0], [0, 0, 2.05]]}, {"site": "Zn2", "mean": 2.07, "tensor": [[2.08, 0, 0], [0, 2.14, 0], [0, 0, 2.0]]}, {"site": "Se1", "mean": -2.09, "tensor": [[-2.11, 0, 0], [0, -2.11, 0], [0, 0, -2.05]]}, {"site": "Se2", "mean": -2.12, "tensor": [[-2.19, 0, 0], [0, -1.96, 0], [0, 0, -2.19]]}, {"site": "Se3", "mean": -2.09, "tensor": [[-2.11, 0, 0], [0, -2.14, 0], [0, 0, -2.03]]}], "infrared_active_frequencies_cm-1": [42, 51, 63, 71, 87, 158, 175, 196, 200, 201, 204, 206, 208, 233], "permittivity_that_each_adds": [0.05, 0.0, 0.01, 0.0, 0.0, 0.03, 0.55, 0.85, 0.66, 0.91, 0.01, 0.0, 0.15, 0.0], "other_optical_frequencies_cm-1": [91, 166, 213, 236], "highest_polar_longitudinal_frequency_cm-1": 241}, "ground_state": {"method": "r²SCAN", "program": "dft", "energy_above_hull_meV_per_atom": 9, "magnetic_order": "none"}, "notes_on_the_results": {"notes": ["The k-mesh may be coarse for the vibrations. It wasn't refined further, since a small error in their forces would change the static permittivity by under 4%.", "Of the 3.24 that the ions add to the mean permittivity, 0.91 comes from the vibration at 201 cm⁻¹ (kinetic energy 50% Se and 50% Zn), 0.85 from that at 196 cm⁻¹ (58% Se, 27% Zn and 15% Cd) and 0.66 from that at 200 cm⁻¹ (51% Zn and 49% Se). The lowest vibration that adds 0.1 or more is at 175 cm⁻¹ (68% Se and 30% Cd), and adds 0.55. The polar vibrations' mean frequency, weighted by what each adds and taken over inverse squares, is 194 cm⁻¹. That leaves out those under 175 cm⁻¹, which together add only 0.09.", "The lowest optical vibration's kinetic energy is 42% Cd, 38% Se and 21% Zn, and the highest one's 54% Zn and 46% Se.", "The remaining notes are on the crystal's structure and ground state.", "Learned potentials relaxed some other structures of this formula and put them higher, and DFT didn't calculate them, so one may still be lower."]}, "run_times": {"this_property": ["r²SCAN DFPT Γ-point phonons, permittivity and Born charges with their ground state (10 atoms, 81 k-points, 400-point k-mesh for the field's response in a reduced basis): 9.5 min on 16 vCPUs (AMD EPYC)."]}}